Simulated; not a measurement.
{"formula": "Ag4CoF7", "space_group": "P-1", "property": "relaxed structure and formation energy", "method": {"name": "r²SCAN+U (U = 2.3 eV on Co)", "program": "dft", "known_error": "On oxides and halides with a U in our tests, it missed measured formation enthalpies by 0.03 eV per atom and volumes by 1% on average. Its competing phases and elements may have used any of our builds. Put on one zero, their energies agreed within 0.13 meV per atom in nine of ten, but about one magnetic run in fifty ended in another state."}, "notes": ["The hull is built from a list of measured and predicted phases of these elements, in the same method. Most of those were relaxed by a learned potential and then loosely by DFT, which in a few left the potential's cell as it was.", "The energies of the metals with a U, and of O₂, F₂ and Cl₂, each have a shift that is fitted to measured formation enthalpies.", "In our tests on fluorides of Cr and Co, the method favoured the metal's higher valence by about 0.2 eV per metal atom, which bears on the energy above the hull.", "A label such as Ag1 counts that element's sites, in the structure's order.", "The formation energy is relative to fcc Ag, Co's fitted energy and F₂'s fitted energy.", "Our list of phases has no other structure of this formula, so none was compared.", "Its gap is called direct or indirect in the zone of the magnetic cell, which is twice as large as the crystal's primitive cell and folds its bands.", "In our tests on five chlorides and bromides, the gap in r²SCAN with a U was up to 1.5 eV too narrow. We have tested no fluoride, whose gap may be several eV too narrow.", "r²SCAN+U can choose the wrong magnetic order, or give one to a crystal that really has none."], "caution": "Some of these results are doubtful; see the notes after them.", "structure": {"cell": {"a": 3.981, "b": 5.311, "c": 8.082, "alpha": 79.2, "beta": 81.53, "gamma": 89.22}, "sites": [["Ag", "2i", 0.2518, 0.811, 0.3981], ["Ag", "2i", 0.4609, 0.4211, 0.184], ["Co", "1a", 0, 0, 0], ["F", "1d", 0.5, 0, 0], ["F", "2i", 0.0294, 0.3376, 0.8629], ["F", "2i", 0.06, 0.8749, 0.7966], ["F", "2i", 0.2948, 0.2732, 0.4725]], "relaxed_in": "r²SCAN+U (U = 2.3 eV on Co)", "before_relaxation": {"source": "a calculated one from the Alexandria database", "space_group": "C2/m", "cell": {"a": 15.906, "b": 3.898, "c": 6.934, "beta": 108.44}, "sites": [["Ag", "4i", 0.2933, 0, 0.7395], ["Ag", "4i", 0.4245, 0, 0.3202], ["Co", "2a", 0, 0, 0], ["F", "2b", 0, 0.5, 0], ["F", "4i", 0.0041, 0, 0.2872], ["F", "4i", 0.1259, 0, 0.0789], ["F", "4i", 0.2947, 0, 0.3792]]}}, "values": {"formation_energy_eV_per_atom": -1.488, "energy_above_hull_meV_per_atom": 35, "band_gap_eV": 0.35, "gap_is_direct": false, "least_direct_gap_eV": 0.41, "density_g_per_cm3": 6.24, "volume_Å3_per_atom": 13.83, "magnetic_order": "antiferromagnetic", "kind_of_order_is_decided_in_this_method": true, "net_moment_μB_per_formula_unit": 0.0, "dimensions_of_bonding": 3, "is_polar": false, "nearest_neighbours_Å": {"Co–F": 1.87, "Ag–F": 2.22}, "neighbours": {"Ag1": "6 F at 2.22 to 2.82 Å and 1 Ag at 2.97 Å [3 more F at 3.20 to 3.28 Å]", "Ag2": "6 F (5 at 2.32 to 2.59 and 1 at 2.90 Å) and 2 Ag at 2.91 and 2.97 Å [1 more F at 3.15 Å]", "Co": "6 F (2 at 1.87, 2 at 1.92 and 2 at 1.99 Å) [CoF₆ octahedron]", "F1": "2 Co at 1.99 Å (180° apart) and 2 Ag at 2.90 Å", "F2": "1 Co at 1.92 Å and 3 Ag (2 at 2.36 and 1 at 2.77 Å)", "F3": "1 Co at 1.87 Å and 3 Ag (1 at 2.46, 1 at 2.52 and 1 at 2.59 Å)", "F4": "5 Ag (3 at 2.22 to 2.32 and 2 at 2.65 to 2.82 Å)"}, "shortest_distances_of_other_pairs_Å": {"Ag–Co": 3.46, "Co–Co": 3.98}, "lowest_mixture_of_other_formulas": [{"formula": "Ag3CoF6", "space_group": "P2_1/c", "share_of_atoms": 0.833, "formation_energy_eV_per_atom": -1.594, "structure_is_from": "Alexandria"}, {"formula": "AgF", "space_group": "P6_3/mmc", "share_of_atoms": 0.167, "formation_energy_eV_per_atom": -1.169, "structure_is_from": "our own calculations"}], "energy_above_that_mixture_meV_per_atom": 35}, "notes_on_the_results": {"notes": ["DFT reaches this structure both by itself and after a learned potential has taken the relaxation's first steps. No distortion of lower symmetry was looked for, except any that an order of spins or orbitals brings, so the crystal may be unstable against one.", "The crystal's relaxation began in space group C2/m with 12 atoms in the primitive cell, and didn't keep that symmetry.", "Through its 6 F, Ag1 shares edges with 6 Ag and 1 Co, and corners with 8 Ag (Ag–F–Ag 110 to 153°). Through its 6 F, Ag2 shares edges with 4 Ag and 2 Co, and corners with 5 Ag (Ag–F–Ag 110 to 180°) and 2 Co. Through its 6 F, Co shares edges with 6 Ag, and corners with 4 Ag and 2 Co (Co–F–Co 180°).", "The AgF in the mixture lies 20 meV per atom below a measured form, which is in space group Fm-3m (COD 9008598).", "Occupations of the d shells' natural orbitals, out of 1 for each spin, with U = 2.3 eV on Co: Co, majority 1.00 × 3, 0.99 × 2 and minority 1.00, 0.29, 0.22, 0.17, 0.12.", "The electrons with a U may settle in several states, and this is the lowest that a search found in this cell."]}, "run_times": {"relaxation_and_ground_state": ["The learned potential PET-OMat, first guess at the structure, which DFT may not use (12 atoms): 10 s on 4 vCPUs (AMD EPYC).", "r²SCAN+U single point, 13 runs: from 17 s (12 atoms, 48 k-points, spin-polarised) to 33 s (12 atoms, 72 k-points, spin-polarised) on 4 vCPUs (AMD EPYC), summing to 5.0 min.", "r²SCAN+U single point, 34 runs: from 13 s (12 atoms, 180 k-points, spin-polarised, light settings) to 2.3 min (24 atoms, 300 k-points, spin-polarised) on 16 vCPUs (AMD EPYC), summing to 18 min.", "r²SCAN+U search for the lowest filling of the orbitals, 5 runs (spin-polarised, light settings): from 43 s (24 atoms, 12 k-points) to 9.8 min (12 atoms, 15 k-points) on 4 vCPUs (AMD EPYC), summing to 15 min.", "r²SCAN+U relaxation, 15 runs: from 11 s (12 atoms, 120 k-points, 7 steps) to 2.0 min (24 atoms, 60 k-points, spin-polarised, 12 steps) on 16 vCPUs (AMD EPYC), summing to 12 min.", "r²SCAN+U single point with band energies, 3 runs (24 atoms, 128 k-points, spin-polarised): from 30 s (bands at 15 k-points) to 76 s (bands at 215 k-points) on 16 vCPUs (AMD EPYC), summing to 2.4 min.", "Together these used 10 vCPU-hours."]}}